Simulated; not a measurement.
{"formula": "Al3BC3", "space_group": "P6_3cm", "property": "lattice thermal conductivity", "of": {"temperature_K": 600}, "method": {"name": "the phonons' Boltzmann equation with three-phonon, four-phonon and isotope scattering, and wave-like tunnelling between branches, on forces from r²SCAN", "program": "The DFT code, phono3py 4.13 and FourPhonon 1.3, with our own scripts for the force constants", "known_error": "In our test of r²SCAN near 300 K on 44 crystals that are bonded in three dimensions, it lay typically 13% above single crystals' measured values and 50% above polycrystals', and one in ten was off by a factor of 2."}, "notes": ["The conductivity is a mean over directions, for the perfect lattice as it is at 0 K, whether or not that survives to this temperature.", "The force constants were fitted to the forces in 34 randomly displaced supercells, with Born charges found by perturbation theory with r²SCAN.", "The strongest bonds set the cubic forces' share, which says little of a loosely held atom.", "The carriers' medians are weighted by the heat that each mode carries, and that of the free path needn't be the product of the other two. These medians follow whichever modes still carry the heat, so more scattering can raise them.", "The carriers' speed along a direction is only its part that way, and the figures that name no direction are of the mean.", "Branches are counted from the lowest at each wavevector.", "The phonons' mesh has 147 wavevectors, and a listed mode's share of the heat is that of all its equivalent wavevectors together. The modes nearest Γ also stand for the longer waves that the mesh misses, so their shares, and those of the lowest frequencies, depend on the mesh.", "Tunnelling between branches is in the conductivity, and is left out of the shares of the heat and of the medians.", "The crystal is taken as perfectly ordered, and any mixing of its elements on one kind of site, as in a solid solution, would usually lower the conductivity, and greatly if their masses differ widely.", "An element's sites are numbered in the order in which the structure lists them.", "Wavevectors q are in the reciprocal axes of the conventional cell.", "The remaining notes are on the crystal's structure and ground state.", "The gap in r²SCAN is typically 20 to 30% too narrow, by our tests."], "structure": {"cell": {"a": 5.901, "c": 15.854}, "sites": [["Al", "2a", 0, 0, 0], ["Al", "4b", "1/3", "2/3", 0.0288], ["Al", "6c", 0.3201, 0, 0.1442], ["Al", "6c", 0.3474, 0, 0.8894], ["B", "2a", 0, 0, 0.2767], ["B", "4b", "1/3", "2/3", 0.2608], ["C", "2a", 0, 0, 0.186], ["C", "2a", 0, 0, 0.3665], ["C", "4b", "1/3", "2/3", 0.1702], ["C", "4b", "1/3", "2/3", 0.3512], ["C", "6c", 0.3331, 0, 0.0169]], "relaxed_in": "r²SCAN", "starting_structure": "a calculated one from the Alexandria database"}, "values": {"conductivity_W_per_m_K": 20, "conductivity_by_axis_W_per_m_K": {"a": 26, "b": 26, "c": 6.8}, "isotopically_pure_conductivity_W_per_m_K": 20, "conductivity_in_100_nm_grains_W_per_m_K": 10, "conductivity_by_axis_within_one_100_nm_grain_W_per_m_K": {"a": 13, "b": 13, "c": 4.7}, "frequency_below_which_heat_is_carried_in_100_nm_grains_cm-1": {"50%": 135, "90%": 341}, "percent_of_heat_by_the_lowest_three_branches_in_100_nm_grains": 44, "lattice_thermal_diffusivity_mm2_per_s": 6.3, "isochoric_heat_capacity_MJ_per_m3_K": 3.1, "heat_carriers": {"median_free_path_nm": 110, "median_speed_km_per_s": 5.6, "median_lifetime_ps": 19, "percent_of_heat_capacity_that_carries_half_the_heat": 0.48}, "heat_carriers_along_the_best_direction": {"median_speed_km_per_s": 4.8, "median_lifetime_ps": 19, "percent_of_heat_capacity_that_carries_half_the_heat": 0.24}, "heat_carriers_along_the_worst_direction": {"median_speed_km_per_s": 3.1, "median_lifetime_ps": 6.1, "percent_of_heat_capacity_that_carries_half_the_heat": 0.29}, "frequency_below_which_heat_is_carried_cm-1": {"50%": 96, "90%": 246}, "percent_of_heat_by_frequency_cm-1": {"0 to 50": 6, "50 to 100": 49, "100 to 150": 21, "150 to 200": 8, "200 to 250": 7, "250 to 300": 3, "300 to 350": 2, "over 350": 5}, "percent_of_heat_by_branch": {"1": 23, "2": 29, "3": 10, "4": 10, "5": 4, "6": 3, "7 to 126": 22}, "modes_that_carry_the_most_heat": [{"branch": 2, "at": "q = (1/7, 0, 0)", "equivalent_wavevectors": 6, "frequency_cm-1": 56, "speed_km_per_s": 6.0, "lifetime_ps": 92, "percent_of_heat": 12.7}, {"branch": 1, "at": "q = (1/7, 0, 1/3)", "equivalent_wavevectors": 12, "frequency_cm-1": 61, "speed_km_per_s": 5.7, "lifetime_ps": 57, "percent_of_heat": 11.5}, {"branch": 4, "at": "q = (1/7, 0, 0)", "equivalent_wavevectors": 6, "frequency_cm-1": 98, "speed_km_per_s": 10, "lifetime_ps": 20, "percent_of_heat": 7.6}, {"branch": 1, "at": "q = (1/7, 1/7, 1/3)", "equivalent_wavevectors": 12, "frequency_cm-1": 94, "speed_km_per_s": 4.9, "lifetime_ps": 34, "percent_of_heat": 4.0}, {"branch": 1, "at": "q = (1/7, 0, 0)", "equivalent_wavevectors": 6, "frequency_cm-1": 38, "speed_km_per_s": 4.9, "lifetime_ps": 38, "percent_of_heat": 3.6}, {"branch": 2, "at": "q = (1/7, 0, 1/3)", "equivalent_wavevectors": 12, "frequency_cm-1": 70, "speed_km_per_s": 5.0, "lifetime_ps": 33, "percent_of_heat": 3.5}, {"branch": 2, "at": "q = (1/7, 1/7, 0)", "equivalent_wavevectors": 6, "frequency_cm-1": 91, "speed_km_per_s": 4.9, "lifetime_ps": 47, "percent_of_heat": 3.0}, {"branch": 2, "at": "q = (2/7, 0, 1/3)", "equivalent_wavevectors": 12, "frequency_cm-1": 113, "speed_km_per_s": 5.5, "lifetime_ps": 19, "percent_of_heat": 2.8}], "heat_capacity_weighted_anharmonic_linewidth_percent_of_frequency": 2.0, "cubic_forces_at_classical_thermal_displacements_percent_of_harmonic": 19, "four_phonon_percent_of_heat_carrying_phonons_scattering": 9, "tunnelling_percent_of_conductivity": 7}, "ground_state": {"method": "r²SCAN", "program": "dft", "energy_above_hull_meV_per_atom": 0, "magnetic_order": "none"}, "notes_on_the_results": {"notes": ["The conductivity would be 10% higher without four-phonon scattering, and 1% lower in the relaxation-time approximation.", "Our own correction for the longest sound waves, which phono3py's mesh samples poorly, gives 17% of the conductivity.", "The grains' walls are taken to scatter every phonon. The conductivity in grains includes 1.4 W/(m K) of tunnelling, which was calculated again with the walls' scattering added to the modes' widths. The values by axis within one grain include tunnelling.", "Tunnelling isn't calculated again for the mean values without four-phonon scattering and with one isotope of each element, but is held at 1.4 W/(m K).", "By the fitted force constants, the lowest optical mode at Γ is 48 cm⁻¹, moving the atoms mostly perpendicular to c, with 68% of its kinetic energy on Al (23% on Al3 and 22% on Al4) and 32% on C (10% on C5); and the lowest mode of the waves that double the cell, at A, is 33 cm⁻¹, moving the atoms mostly perpendicular to c, with 65% of its kinetic energy on Al (22% on Al3 and 22% on Al4) and 30% on C. Under 40 cm⁻¹ the fit can be off by tens of cm⁻¹, and can hide a weak instability. A mode can be low because its atoms are heavy, so these shares needn't show which atom is held most loosely.", "A separate calculation of its harmonic spectrum, by frozen waves, found no imaginary mode at its own wavevectors."]}, "run_times": {"this_property": ["Drawing of randomly displaced supercells: 3 s on 4 vCPUs (Intel Xeon).", "r²SCAN single point, 38 runs: from 8 s (126 atoms, 4 k-points) to 62 s (210 atoms, 12 k-points) on 16 vCPUs (AMD EPYC), summing to 11 min.", "r²SCAN DFPT permittivity and Born charges with their ground state (42 atoms, 50 k-points, further k-points of its own for the field's response): 35 s on 16 vCPUs (AMD EPYC).", "phono3py and FourPhonon, phonon Boltzmann transport with three-phonon scattering and randomly sampled four-phonon processes, after a fit of force constants to given forces (42 atoms, 147 three-phonon q-points): 5.8 min on 16 vCPUs (AMD EPYC).", "Together these used 4.6 vCPU-hours."]}}